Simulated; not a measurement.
{"formula": "Mg7Pd2In2", "space_group": "Immm", "property": "orbital make-up of the electronic states", "method": {"name": "r²SCAN, with Löwdin's projections of the states", "program": "our DFT code", "known_error": "In our tests on 61 crystals, our DFT code and VASP agreed within 0.05 eV on a centre and 1 point on a share nine times in ten, but another choice of orbitals often changes a share by 10 to 60% of itself, and typically moves a centre by 0.1 eV, or by 0.3 for an early metal's d and 0.7 for a metal's p."}, "notes": ["Our DFT code projects the states on free atoms' orbitals, made orthogonal by Löwdin's method, and our own script averages over energy, so counts and shares are approximate.", "A shell's centre is the mean energy of the middle 80% of its filled states, over all its element's atoms, and its marks are the means around their 10% and 90% points. Its count includes its share of the bonds, so a formally empty shell has one too.", "Energies are from the Fermi level, and states are counted down to −12 eV, or −17 for In 5s and In 5p. A shell may have gaps between its marks, so its centre is a mean and needn't be a level. Weight in a distant band can pull a mark far out, and the centre too.", "Densities of states are of both spins, and are converged to about 5%, except beside narrow peaks and in dips. Those at the Fermi level are averaged over about 0.1 eV, so beside a steep edge they take in its tail.", "These states are calculated without spin–orbit coupling, which would split In 5p."], "caution": "Some of these results are doubtful; see the notes after them.", "structure": {"cell": {"a": 4.572, "b": 9.047, "c": 10.68}, "sites": [["Mg", "2a", 0, 0, 0], ["Mg", "4j", 0.5, 0, 0.1566], ["Mg", "8l", 0, 0.2702, 0.1455], ["Pd", "4h", 0, 0.2643, 0.5], ["In", "4i", 0, 0, 0.3514]], "relaxed_in": "r²SCAN", "starting_structure": "a calculated one from the Alexandria database"}, "values": {"filled_shells": {"Pd 4d": {"electrons_per_atom": 9.6, "centre_eV": -3.4, "lower_mark_eV": -4.1, "upper_mark_eV": -2.4}, "In 5s": {"electrons_per_atom": 1.5, "centre_eV": -5.67, "lower_mark_eV": -7.8, "upper_mark_eV": -1.9}, "In 5p": {"electrons_per_atom": 3.2, "centre_eV": -2.52, "lower_mark_eV": -5.4, "upper_mark_eV": -0.6}}, "states_at_the_fermi_level_per_eV_per_atom": 0.28, "mean_states_per_eV_per_atom_in_ranges_from_the_fermi_level": {"−1.5 to 0 eV": 0.36, "−0.3 to 0 eV": 0.29, "0 to 0.3 eV": 0.27, "0 to 1.5 eV": 0.3}, "shares_at_the_fermi_level_percent": {"In 5p": 31, "Pd 4d": 6, "In 5s": 4, "the rest": 60}, "states_at_the_fermi_level_per_eV_per_atom_of_its_element": {"Pd 4d": 0.092, "In 5s": 0.057, "In 5p": 0.48}}, "ground_state": {"method": "r²SCAN", "program": "our DFT code", "energy_above_hull_meV_per_atom": 36, "magnetic_order": "none"}, "notes_on_the_results": {"notes": ["Within 1.5 eV of the Fermi level the density of states, per eV and atom and averaged over about 0.1 eV, is highest (0.43) at −1.15 eV. Within 1.5 eV of the Fermi level it is lowest (0.25) at +0.50 eV.", "The rest of the states lies in shells that aren't named, such as most elements' outer s, or in no orbital, as between the atoms. At the Fermi level it is so large that the named shells are a poor description. Most metals' empty p shells aren't projected on, so their neighbours' counts and shares take in part of that weight."]}, "run_times": {"this_property": ["Our DFT code, r²SCAN single point with density of states (11 atoms, 9×9×9 k-mesh, 16×16×16 k-mesh for the density of states): 52 s on 16 vCPUs (AMD EPYC)."]}}